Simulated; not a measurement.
{"formula": "CdTh2N2Se2", "space_group": "P4_2/nmc", "property": "band gap", "method": {"name": "HSE06, without phonons or spin–orbit coupling, but for the values that name the coupling", "program": "dft", "known_error": "In our tests on 150 semiconductors to which it gave 1 to 4 eV, HSE06 missed the measured gap by 0.3 eV on average, and was up to about 1 eV too narrow in ionic ones."}, "notes": ["The change that spin–orbit coupling makes to the gap is from HSE06 made self-consistent with it.", "In our tests on 16 gaps under 4 eV, HSE06 with the coupling was 0.2 eV narrower than measured on average, and it can be 1 eV narrower in an ionic crystal."], "structure": {"origin_choice": 2, "cell": {"a": 4.057, "c": 18.893}, "sites": [["Cd", "2a", 0.75, 0.25, 0.75], ["Th", "4d", 0.25, 0.25, 0.0616], ["N", "4c", 0.75, 0.25, 0.5008], ["Se", "4d", 0.25, 0.25, 0.3423]], "relaxed_in": "r²SCAN", "starting_structure": "a calculated one, made by putting other elements into a structure from the Materials Project or the Crystallography Open Database and relaxing it with the learned potential PET-OMat"}, "values": {"band_gap_eV": 2.41, "gap_type": "direct", "valence_top_at": "Γ", "conduction_bottom_at": "Γ", "least_direct_gap_eV": 2.41, "band_gap_with_spin_orbit_eV": 2.25, "least_direct_gap_with_spin_orbit_eV": 2.25}, "ground_state": {"method": "r²SCAN", "program": "dft", "energy_above_hull_meV_per_atom": 17, "band_gap_eV": 2.02, "band_gap_with_spin_orbit_eV": 1.89, "magnetic_order": "none"}, "run_times": {"this_property": ["HSE06 single point with band energies (14 atoms, 36 k-points, bands at 4 k-points): 27 s on 16 vCPUs (Intel Xeon).", "HSE06 single point (14 atoms, 16 k-points): 33 s on 16 vCPUs (Intel Xeon).", "HSE06+SOC single point (14 atoms, 16 k-points): 4.2 min on 16 vCPUs (Intel Xeon).", "Together these used 84 vCPU-minutes."]}}